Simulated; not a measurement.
{"material": "monolayer phosphorene on Ti(10-11)", "family": "contacts to monolayer semiconductors", "design": {"channel": "phosphorene", "contact": "Ti", "face": "(10-11)"}, "system": "monolayer phosphorene on Ti(10-11)", "channel": "phosphorene", "contact": "Ti", "contact_structure": "hcp", "contact_face": "(10-11)", "method": "One unstrained sheet on a slab of the contact, relaxed in r²SCAN+rVV10 by our DFT code, with 0.1 eV of Gaussian smearing, from a structure that the learned potential PET-MAD had chosen and relaxed. The free sheet's HSE06 band edges, with spin–orbit shifts from r²SCAN in VASP, are placed by the electrostatic potential at the sheet's innermost atoms. The values are the cells' weighted mean.", "check_against_measurements": {"summary": "Against published spectra of 18 monolayers on clean conductors (such as those of Bruix et al.), hole barriers were 0.20 eV off (root mean square, and 0.64 at worst), and the change from one channel to another 0.13 eV off, while three monolayer transistors' electron barriers (Xing et al. and Liu et al.) were 0.16 to 0.63 eV under the calculated ones. The change from one contact to another is much less sure: in those spectra it was 0.23 eV off, no better than predicting no change (0.20), and in devices, mostly of thicker flakes that were calculated as one sheet, it was 0.34 eV off against 0.42, a gain that rests on one laboratory's series, with only 5 of 14 large calculated changes measured at half their size or more. One more measured contact gave no result, as its relaxation didn't settle. A later comparison, with one spectrum each of MoSSe, WSSe, PtTe₂, phosphorene, arsenene and PbI₂ (such as that of Sakano et al.), was worse: their hole barriers were 0.38 eV off (0.73 for phosphorene), and a change of channel 0.41 eV, against 0.73 for predicting none. Beyond those, only the dichalcogenides of Mo and W, PtSe₂, InSe and GaSe were compared. The other properties, the metallic compounds and most of the other contacts weren't.", "properties": {"electron barrier": {"bar": "missed, with an error of 0.23 eV in a change of contact in spectra, against 0.20 for predicting no change, though it met the bar in devices and, over all the spectra, for a change of channel", "least_change_taken_as_resolved": "0.45 eV"}, "hole barrier": {"bar": "missed, with an error of 0.23 eV in a change of contact in spectra, against 0.20 for predicting no change, though it met the bar in devices and, over all the spectra, for a change of channel", "least_change_taken_as_resolved": "0.45 eV"}}, "failed": {"a barrier's change between two contacts, against spectra": "an error in a change of 0.23 eV, against a bar of 0.40 and 0.20 for predicting no change, though it beat that against devices"}}, "limits": "This is an ideal, clean and static contact to an undoped sheet, unlike a metal that is evaporated straight onto one. The free sheet's edges are moved rigidly, which leaves out the contact's screening of the gap and the mixing of their states. Barriers read from transistors can be far lower. Only pure Fe, Co and Ni have spin, and no charge density wave is looked for, though a contact's free top layer can relax into one. The sheet can shift one thin slab's work function by up to about 0.3 eV.", "caution": "Some of these results are doubtful; see the notes after them.", "definitions": "The electron barrier is the sheet's conduction edge less the Fermi level, and the hole barrier the Fermi level less its valence edge. The spacing is between the two facing planes of atoms. The work of separation parts the two without letting either relax.", "free_sheet": {"structure": "black phosphorus", "lattice_A": [3.287, 4.587], "ionisation_energy_eV": 5.432, "electron_affinity_eV": 3.915}, "values": {"electron_barrier_eV": 0.938, "hole_barrier_eV": 0.579, "work_function_of_slab_underside_eV": 4.209, "vacuum_level_change_on_adding_sheet_eV": 0.388, "rigid_work_of_separation_J_per_m2": 6.316, "spacing_between_outer_planes_A": 1.64}, "cells": [{"contact_thickness": "8 planes", "contact_strains": [-0.0003, -0.0237], "area_A2": 120.59, "weight": 0.5, "values": {"electron_barrier_eV": 0.89, "hole_barrier_eV": 0.627, "work_function_of_slab_underside_eV": 4.201, "vacuum_level_change_on_adding_sheet_eV": 0.359, "rigid_work_of_separation_J_per_m2": 6.772, "spacing_between_outer_planes_A": 1.474}, "largest_force_eV_per_A": 0.011, "structure_from_learned_potential": {"cell_A": [[-9.86, -4.587, 0.0], [6.573, -9.173, 0.0], [0.0, 0.0, 25.467]], "symbols": ["P", "P", "P", "P", "P", "P", "P", "P", "P", "P", "P", "P", "P", "P", "P", "P", "P", "P", "P", "P", "P", "P", "P", "P", "P", "P", "P", "P", "P", "P", "P", "P", "Ti", "Ti", "Ti", "Ti", "Ti", "Ti", "Ti", "Ti", "Ti", "Ti", "Ti", "Ti", "Ti", "Ti", "Ti", "Ti", "Ti", "Ti", "Ti", "Ti", "Ti", "Ti", "Ti", "Ti", "Ti", "Ti", "Ti", "Ti", "Ti", "Ti", "Ti", "Ti", "Ti", "Ti", "Ti", "Ti", "Ti", "Ti", "Ti", "Ti", "Ti", "Ti", "Ti", "Ti", "Ti", "Ti", "Ti", "Ti", "Ti", "Ti", "Ti", "Ti", "Ti", "Ti", "Ti", "Ti", "Ti", "Ti", "Ti", "Ti", "Ti", "Ti", "Ti", "Ti"], "positions_A": [[-12.352, -9.563, 18.105], [-10.499, -8.327, 18.039], [-10.806, -7.168, 16.151], [-12.296, -5.777, 16.595], [-8.94, -13.54, 18.367], [-7.227, -12.249, 17.857], [-7.092, -12.452, 15.582], [-9.707, -9.026, 14.252], [-9.127, -9.739, 17.041], [-7.563, -8.363, 17.647], [-7.516, -7.237, 15.689], [-8.571, -4.548, 15.28], [-5.652, -13.712, 18.468], [-4.12, -12.37, 17.57], [-4.793, -12.391, 15.427], [-5.558, -9.401, 15.122], [-5.662, -9.488, 17.327], [-4.106, -8.032, 17.938], [-3.914, -6.968, 15.9], [-5.846, -5.828, 16.026], [-5.918, -4.963, 18.17], [-4.197, -3.592, 18.415], [-4.1, -2.528, 16.443], [-5.529, -0.915, 16.433], [-2.45, -13.844, 17.428], [-0.85, -12.527, 18.166], [-0.555, -11.461, 16.19], [-2.249, -10.173, 15.83], [-2.324, -9.313, 17.921], [-0.773, -7.719, 17.651], [-0.527, -7.767, 15.434], [-2.634, -5.222, 15.914], [-4.948, -2.511, 14.071], [-0.253, 0.504, 13.654], [-4.445, -5.087, 14.074], [0.377, -2.079, 14.202], [-4.282, -7.914, 13.773], [1.091, -6.555, 14.176], [-3.717, -10.619, 14.054], [1.254, -9.129, 14.182], [-1.068, -11.907, 13.812], [3.912, -9.7, 14.164], [-7.027, -5.592, 13.746], [-2.183, -3.448, 14.143], [-7.24, -8.519, 13.652], [-1.662, -6.199, 13.923], [3.639, -6.702, 13.65], [-1.49, -9.017, 13.704], [0.251, -10.232, 11.696], [5.181, -7.938, 11.696], [-5.911, -3.925, 11.696], [-0.981, -1.632, 11.696], [-5.5, -6.792, 11.696], [-0.57, -4.499, 11.696], [-5.09, -9.658, 11.696], [-0.16, -7.365, 11.696], [-2.514, -10.695, 11.49], [2.416, -8.402, 11.49], [-8.677, -4.388, 11.49], [-3.747, -2.095, 11.49], [1.594, -2.668, 11.49], [-3.336, -4.962, 11.49], [2.005, -5.535, 11.49], [-2.925, -7.828, 11.49], [-1.141, -8.997, 9.462], [3.789, -6.704, 9.462], [-0.73, -11.864, 9.462], [4.2, -9.57, 9.462], [-6.892, -5.557, 9.462], [-1.962, -3.264, 9.462], [-6.482, -8.424, 9.462], [-1.552, -6.131, 9.462], [-3.906, -9.46, 9.088], [1.024, -7.167, 9.088], [-3.495, -12.327, 9.088], [1.434, -10.034, 9.088], [0.202, -1.434, 9.088], [-4.728, -3.727, 9.088], [0.613, -4.3, 9.088], [-4.317, -6.594, 9.088], [-2.533, -7.763, 7.303], [2.397, -5.469, 7.303], [-2.122, -10.629, 7.303], [2.808, -8.336, 7.303], [-8.284, -4.323, 7.303], [-3.354, -2.029, 7.303], [-7.874, -7.189, 7.303], [-2.944, -4.896, 7.303], [-5.298, -8.226, 7.0], [-0.368, -5.932, 7.0], [-4.888, -11.092, 7.0], [0.042, -8.799, 7.0], [5.383, -9.372, 7.0], [0.453, -11.666, 7.0], [-0.779, -3.066, 7.0], [-5.709, -5.359, 7.0]]}, "structure_after_dft": {"cell_A": [[-9.86, -4.587, 0.0], [6.573, -9.173, 0.0], [0.0, 0.0, 25.467]], "symbols": ["P", "P", "P", "P", "P", "P", "P", "P", "P", "P", "P", "P", "P", "P", "P", "P", "P", "P", "P", "P", "P", "P", "P", "P", "P", "P", "P", "P", "P", "P", "P", "P", "Ti", "Ti", "Ti", "Ti", "Ti", "Ti", "Ti", "Ti", "Ti", "Ti", "Ti", "Ti", "Ti", "Ti", "Ti", "Ti", "Ti", "Ti", "Ti", "Ti", "Ti", "Ti", "Ti", "Ti", "Ti", "Ti", "Ti", "Ti", "Ti", "Ti", "Ti", "Ti", "Ti", "Ti", "Ti", "Ti", "Ti", "Ti", "Ti", "Ti", "Ti", "Ti", "Ti", "Ti", "Ti", "Ti", "Ti", "Ti", "Ti", "Ti", "Ti", "Ti", "Ti", "Ti", "Ti", "Ti", "Ti", "Ti", "Ti", "Ti", "Ti", "Ti", "Ti", "Ti"], "positions_A": [[-12.238, -9.357, 18.063], [-10.491, -7.987, 18.217], [-10.583, -7.124, 16.174], [-12.343, -5.95, 16.26], [-8.867, -13.927, 18.16], [-7.134, -12.568, 18.165], [-7.033, -12.246, 15.909], [-9.058, -10.318, 13.468], [-8.954, -9.604, 18.126], [-7.402, -8.091, 17.629], [-7.809, -7.724, 15.515], [-8.602, -4.75, 15.258], [-5.568, -14.088, 18.343], [-4.13, -12.577, 17.645], [-4.758, -12.324, 15.438], [-5.408, -9.308, 15.184], [-5.52, -9.266, 17.421], [-3.935, -7.8, 17.927], [-3.761, -6.671, 15.894], [-5.687, -5.66, 15.953], [-5.79, -4.907, 18.074], [-4.162, -3.437, 18.2], [-4.133, -2.744, 16.029], [-5.515, -0.717, 15.995], [-2.34, -13.881, 17.45], [-0.731, -12.476, 17.985], [-0.557, -11.388, 15.981], [-2.308, -10.13, 15.848], [-2.357, -9.318, 17.934], [-0.675, -7.869, 17.925], [-0.458, -7.375, 15.774], [-2.38, -4.883, 15.861], [-5.189, -1.904, 13.866], [-0.311, 0.364, 13.673], [-4.419, -4.57, 14.15], [0.366, -2.404, 14.064], [-4.189, -7.709, 13.801], [1.436, -5.575, 15.763], [-3.776, -10.522, 13.965], [1.157, -8.23, 14.195], [-1.172, -12.083, 13.696], [3.7, -9.449, 14.105], [-6.978, -5.813, 13.873], [-2.256, -3.108, 14.104], [-6.958, -8.603, 13.491], [-1.66, -6.19, 14.026], [3.403, -6.65, 13.743], [-1.427, -9.01, 13.839], [0.251, -10.232, 11.685], [5.181, -7.938, 11.685], [-5.911, -3.925, 11.685], [-0.981, -1.632, 11.685], [-5.5, -6.792, 11.685], [-0.57, -4.499, 11.685], [-5.09, -9.658, 11.685], [-0.16, -7.365, 11.685], [-2.514, -10.695, 11.404], [2.416, -8.402, 11.404], [-8.677, -4.388, 11.404], [-3.747, -2.095, 11.404], [1.594, -2.668, 11.404], [-3.336, -4.962, 11.404], [2.005, -5.535, 11.404], [-2.925, -7.828, 11.404], [-1.141, -8.997, 9.444], [3.789, -6.704, 9.444], [-0.73, -11.864, 9.444], [4.2, -9.57, 9.444], [-6.892, -5.557, 9.444], [-1.962, -3.264, 9.444], [-6.482, -8.424, 9.444], [-1.552, -6.131, 9.444], [-3.906, -9.46, 9.13], [1.024, -7.167, 9.13], [-3.495, -12.327, 9.13], [1.434, -10.034, 9.13], [0.202, -1.434, 9.13], [-4.728, -3.727, 9.13], [0.613, -4.3, 9.13], [-4.317, -6.594, 9.13], [-2.533, -7.763, 7.309], [2.397, -5.469, 7.309], [-2.122, -10.629, 7.309], [2.808, -8.336, 7.309], [-8.284, -4.323, 7.309], [-3.354, -2.029, 7.309], [-7.874, -7.189, 7.309], [-2.944, -4.896, 7.309], [-5.298, -8.226, 6.967], [-0.368, -5.932, 6.967], [-4.888, -11.092, 6.967], [0.042, -8.799, 6.967], [5.383, -9.372, 6.967], [0.453, -11.666, 6.967], [-0.779, -3.066, 6.967], [-5.709, -5.359, 6.967]]}}, {"contact_thickness": "10 planes", "contact_strains": [-0.0003, -0.0237], "area_A2": 120.59, "weight": 0.5, "values": {"electron_barrier_eV": 0.986, "hole_barrier_eV": 0.532, "work_function_of_slab_underside_eV": 4.217, "vacuum_level_change_on_adding_sheet_eV": 0.416, "rigid_work_of_separation_J_per_m2": 5.859, "spacing_between_outer_planes_A": 1.806}, "largest_force_eV_per_A": 0.034, "structure_from_learned_potential": {"cell_A": [[-9.86, -4.587, 0.0], [6.573, -9.173, 0.0], [0.0, 0.0, 28.022]], "symbols": ["P", "P", "P", "P", "P", "P", "P", "P", "P", "P", "P", "P", "P", "P", "P", "P", "P", "P", "P", "P", "P", "P", "P", "P", "P", "P", "P", "P", "P", "P", "P", "P", "Ti", "Ti", "Ti", "Ti", "Ti", "Ti", "Ti", "Ti", "Ti", "Ti", "Ti", "Ti", "Ti", "Ti", "Ti", "Ti", "Ti", "Ti", "Ti", "Ti", "Ti", "Ti", "Ti", "Ti", "Ti", "Ti", "Ti", "Ti", "Ti", "Ti", "Ti", "Ti", "Ti", "Ti", "Ti", "Ti", "Ti", "Ti", "Ti", "Ti", "Ti", "Ti", "Ti", "Ti", "Ti", "Ti", "Ti", "Ti", "Ti", "Ti", "Ti", "Ti", "Ti", "Ti", "Ti", "Ti", "Ti", "Ti", "Ti", "Ti", "Ti", "Ti", "Ti", "Ti", "Ti", "Ti", "Ti", "Ti", "Ti", "Ti", "Ti", "Ti", "Ti", "Ti", "Ti", "Ti", "Ti", "Ti", "Ti", "Ti"], "positions_A": [[-7.223, -12.826, 19.938], [-5.625, -11.36, 20.177], [-5.698, -10.28, 18.157], [-7.504, -9.117, 18.262], [-4.182, -17.164, 19.802], [-2.272, -15.701, 20.226], [-2.044, -14.756, 18.235], [-3.945, -13.704, 17.949], [-4.002, -12.767, 20.044], [-2.466, -11.221, 19.892], [-2.462, -10.969, 17.654], [-2.964, -7.85, 17.883], [-0.742, -17.247, 20.234], [1.094, -15.863, 19.756], [0.949, -15.805, 17.556], [-0.393, -13.193, 18.186], [-0.762, -12.537, 20.322], [0.714, -10.958, 20.353], [0.276, -10.313, 18.1], [-0.755, -8.196, 18.228], [-0.672, -8.111, 20.526], [1.046, -6.729, 20.356], [0.635, -6.27, 18.233], [-0.689, -3.592, 17.616], [2.794, -17.259, 20.004], [4.257, -15.905, 21.022], [4.363, -14.488, 19.34], [2.337, -13.82, 19.269], [2.419, -12.283, 20.852], [3.985, -11.117, 19.772], [3.232, -11.507, 17.711], [2.777, -8.411, 17.684], [-4.893, -1.319, 16.245], [-0.025, 1.382, 16.005], [-4.814, -4.21, 16.933], [0.175, -1.836, 16.198], [-3.895, -6.755, 15.983], [0.845, -4.819, 16.27], [-4.078, -9.605, 16.521], [0.955, -7.8, 16.356], [-0.655, -11.841, 16.233], [4.215, -9.583, 16.217], [-7.173, -5.536, 16.069], [-2.266, -3.365, 15.897], [-6.582, -8.328, 16.087], [-1.503, -5.977, 17.059], [3.495, -6.72, 16.024], [-1.517, -9.134, 16.088], [0.251, -10.232, 13.958], [5.181, -7.938, 13.958], [-5.911, -3.925, 13.958], [-0.981, -1.632, 13.958], [-5.5, -6.792, 13.958], [-0.57, -4.499, 13.958], [-5.09, -9.658, 13.958], [-0.16, -7.365, 13.958], [-2.514, -10.695, 13.765], [2.416, -8.402, 13.765], [-8.677, -4.388, 13.765], [-3.747, -2.095, 13.765], [1.594, -2.668, 13.765], [-3.336, -4.962, 13.765], [2.005, -5.535, 13.765], [-2.925, -7.828, 13.765], [-1.141, -8.997, 11.745], [3.789, -6.704, 11.745], [-0.73, -11.864, 11.745], [4.2, -9.57, 11.745], [-6.892, -5.557, 11.745], [-1.962, -3.264, 11.745], [-6.482, -8.424, 11.745], [-1.552, -6.131, 11.745], [-3.906, -9.46, 11.439], [1.024, -7.167, 11.439], [-3.495, -12.327, 11.439], [1.434, -10.034, 11.439], [0.202, -1.434, 11.439], [-4.728, -3.727, 11.439], [0.613, -4.3, 11.439], [-4.317, -6.594, 11.439], [-2.533, -7.763, 9.474], [2.397, -5.469, 9.474], [-2.122, -10.629, 9.474], [2.808, -8.336, 9.474], [-8.284, -4.323, 9.474], [-3.354, -2.029, 9.474], [-7.874, -7.189, 9.474], [-2.944, -4.896, 9.474], [-5.298, -8.226, 9.078], [-0.368, -5.932, 9.078], [-4.888, -11.092, 9.078], [0.042, -8.799, 9.078], [5.383, -9.372, 9.078], [0.453, -11.666, 9.078], [-0.779, -3.066, 9.078], [-5.709, -5.359, 9.078], [-3.925, -6.528, 7.315], [1.005, -4.235, 7.315], [-3.514, -9.395, 7.315], [1.416, -7.101, 7.315], [-3.103, -12.261, 7.315], [1.827, -9.968, 7.315], [0.594, -1.368, 7.315], [-4.336, -3.661, 7.315], [-6.69, -6.991, 7.0], [-1.76, -4.698, 7.0], [3.58, -5.271, 7.0], [-1.35, -7.564, 7.0], [3.991, -8.138, 7.0], [-0.939, -10.431, 7.0], [-2.171, -1.831, 7.0], [-7.101, -4.125, 7.0]]}, "structure_after_dft": {"cell_A": [[-9.86, -4.587, 0.0], [6.573, -9.173, 0.0], [0.0, 0.0, 28.022]], "symbols": ["P", "P", "P", "P", "P", "P", "P", "P", "P", "P", "P", "P", "P", "P", "P", "P", "P", "P", "P", "P", "P", "P", "P", "P", "P", "P", "P", "P", "P", "P", "P", "P", "Ti", "Ti", "Ti", "Ti", "Ti", "Ti", "Ti", "Ti", "Ti", "Ti", "Ti", "Ti", "Ti", "Ti", "Ti", "Ti", "Ti", "Ti", "Ti", "Ti", "Ti", "Ti", "Ti", "Ti", "Ti", "Ti", "Ti", "Ti", "Ti", "Ti", "Ti", "Ti", "Ti", "Ti", "Ti", "Ti", "Ti", "Ti", "Ti", "Ti", "Ti", "Ti", "Ti", "Ti", "Ti", "Ti", "Ti", "Ti", "Ti", "Ti", "Ti", "Ti", "Ti", "Ti", "Ti", "Ti", "Ti", "Ti", "Ti", "Ti", "Ti", "Ti", "Ti", "Ti", "Ti", "Ti", "Ti", "Ti", "Ti", "Ti", "Ti", "Ti", "Ti", "Ti", "Ti", "Ti", "Ti", "Ti", "Ti", "Ti"], "positions_A": [[-7.198, -12.924, 20.029], [-5.606, -11.428, 20.234], [-5.576, -10.413, 18.194], [-7.392, -9.239, 18.223], [-4.12, -17.301, 19.915], [-2.229, -15.858, 20.236], [-2.098, -14.909, 18.25], [-4.042, -13.95, 18.201], [-3.968, -12.863, 20.208], [-2.417, -11.337, 19.967], [-2.493, -11.169, 17.734], [-3.116, -8.126, 17.902], [-0.747, -17.467, 20.234], [0.995, -16.029, 19.91], [0.883, -15.89, 17.67], [-0.328, -13.167, 18.102], [-0.642, -12.62, 20.245], [0.766, -10.975, 20.378], [0.121, -10.203, 17.973], [-0.839, -8.196, 18.334], [-0.707, -8.215, 20.595], [1.033, -6.832, 20.438], [0.633, -6.383, 18.292], [-0.679, -3.775, 17.692], [2.73, -17.43, 20.058], [4.187, -16.025, 21.028], [4.314, -14.627, 19.348], [2.326, -13.861, 19.324], [2.453, -12.328, 20.878], [4.092, -11.193, 19.847], [3.284, -11.608, 17.797], [2.809, -8.544, 17.763], [-4.836, -1.399, 16.288], [0.098, 0.885, 16.191], [-4.755, -4.299, 16.974], [0.269, -2.12, 16.23], [-3.992, -6.936, 16.072], [0.869, -5.012, 16.316], [-3.981, -10.013, 16.372], [0.885, -7.978, 16.512], [-0.695, -11.795, 16.196], [4.291, -9.679, 16.244], [-7.21, -5.519, 16.163], [-2.236, -3.396, 15.933], [-6.598, -8.349, 16.089], [-1.579, -6.146, 17.112], [3.452, -6.812, 16.081], [-1.53, -9.137, 16.102], [0.251, -10.232, 14.034], [5.181, -7.938, 14.034], [-5.911, -3.925, 14.034], [-0.981, -1.632, 14.034], [-5.5, -6.792, 14.034], [-0.57, -4.499, 14.034], [-5.09, -9.658, 14.034], [-0.16, -7.365, 14.034], [-2.514, -10.695, 13.793], [2.416, -8.402, 13.793], [-8.677, -4.388, 13.793], [-3.747, -2.095, 13.793], [1.594, -2.668, 13.793], [-3.336, -4.962, 13.793], [2.005, -5.535, 13.793], [-2.925, -7.828, 13.793], [-1.141, -8.997, 11.828], [3.789, -6.704, 11.828], [-0.73, -11.864, 11.828], [4.2, -9.57, 11.828], [-6.892, -5.557, 11.828], [-1.962, -3.264, 11.828], [-6.482, -8.424, 11.828], [-1.552, -6.131, 11.828], [-3.906, -9.46, 11.52], [1.024, -7.167, 11.52], [-3.495, -12.327, 11.52], [1.434, -10.034, 11.52], [0.202, -1.434, 11.52], [-4.728, -3.727, 11.52], [0.613, -4.3, 11.52], [-4.317, -6.594, 11.52], [-2.533, -7.763, 9.585], [2.397, -5.469, 9.585], [-2.122, -10.629, 9.585], [2.808, -8.336, 9.585], [-8.284, -4.323, 9.585], [-3.354, -2.029, 9.585], [-7.874, -7.189, 9.585], [-2.944, -4.896, 9.585], [-5.298, -8.226, 9.251], [-0.368, -5.932, 9.251], [-4.888, -11.092, 9.251], [0.042, -8.799, 9.251], [5.383, -9.372, 9.251], [0.453, -11.666, 9.251], [-0.779, -3.066, 9.251], [-5.709, -5.359, 9.251], [-3.925, -6.528, 7.438], [1.005, -4.235, 7.438], [-3.514, -9.395, 7.438], [1.416, -7.101, 7.438], [-3.103, -12.261, 7.438], [1.827, -9.968, 7.438], [0.594, -1.368, 7.438], [-4.336, -3.661, 7.438], [-6.69, -6.991, 7.09], [-1.76, -4.698, 7.09], [3.58, -5.271, 7.09], [-1.35, -7.564, 7.09], [3.991, -8.138, 7.09], [-0.939, -10.431, 7.09], [-2.171, -1.831, 7.09], [-7.101, -4.125, 7.09]]}}], "notes_on_the_results": {"notes": ["in the first cell, the contact's top atoms have rearranged, by up to 1.71 Å over the learned potential's relaxation and DFT's, while the slab's underside was held flat, so the barriers and the step in the vacuum level include any change that this makes in the contact", "in the first cell, the atoms of the sheet's lowest plane lie from −0.72 to 2.08 Å over the contact's top plane, and the barriers are means over places that differ by up to 0.72 eV", "in the second cell, the contact's top atoms have rearranged, by up to 0.88 Å over the learned potential's relaxation and DFT's, while the slab's underside was held flat, so the barriers and the step in the vacuum level include any change that this makes in the contact", "in the second cell, the learned potential slid the contact's top layer out of its crystal's stacking, and DFT left it 0.8 Å out without trying the crystal's own, so the barriers and the step in the vacuum level include any change that this makes in the contact", "in the second cell, the atoms of the sheet's lowest plane lie from 1.30 to 2.98 Å over the contact's top plane, and the barriers are means over places that differ by up to 0.45 eV", "a bond in the sheet has changed by over 10%, so the barriers only say where the free sheet's edges would lie"]}, "run_times": ["starting structure from the learned potential PET-MAD, 2 runs (96 to 112 atoms): 109 to 168 s each on 16 vCPUs (AMD EPYC).", "r²SCAN+rVV10 relaxation in our DFT code, 3 runs (96 to 112 atoms): 1,637 to 2,773 s each on 60 vCPUs (Intel Xeon).", "r²SCAN+rVV10 single point in our DFT code, 2 runs (96 to 112 atoms): 162 to 371 s each on 60 vCPUs (AMD EPYC, Intel Xeon).", "r²SCAN+rVV10 single points on the whole and its two parts in our DFT code, 2 runs (96 to 112 atoms): 217 to 264 s each on 60 vCPUs (Intel Xeon)."]}